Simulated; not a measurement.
{"material": "amorphous SiO₂/largely crystalline HfO₂ with an oxide layer of 50% Dy and 50% Sm", "family": "dipole layers between amorphous silica and largely crystalline hafnia", "design": {"dopant": "Dy", "codopant": "Sm", "share": 50}, "added_cations_1e14_per_cm2": {"Dy": 3.63, "Sm": 3.63}, "method": "Learned potentials made this structure. NEP89 quenched the two films, and PET-MAD relaxed them, and then, with every mass set to 25 u, melted the middle of the stack at 5000 K, held it at 3200 K for 4.5 ps, cooled it to 1400 K in 9 ps and then to 100 K, and relaxed it. r²SCAN in our DFT code at 500 eV (PAW, Γ point, dipole correction) then relaxed it for up to 12 steps, towards 0.12 eV/Å. Atoms tagged 0 stayed where the potentials put them, and those tagged 2 moved as one body. The undoped stacks' and crystalline oxides' values were calculated beforehand in our DFT code, with the same PAW files. A threshold shift is the vacuum step of a blank, which is the same stack with a layer of HfO₂, less this stack's. The learned potential is poor for open 4f shells, so it melted Y in place of Dy, and only the DFT relaxation tells the two apart. There Dy is trivalent, with its 4f electrons held in the core, so their levels are left out of the gap. The learned potential is poor for open 4f shells, so it melted Y in place of Sm, and only the DFT relaxation tells the two apart. There Sm is trivalent, with its 4f electrons held in the core, so their levels are left out of the gap.", "check_against_measurements": "This method missed its check: for six elements, differences between mean shifts were 0.32 V off, where 0.25 was allowed and predicting no change gives 0.44. That supports a large change's direction, and not its size. The other quantities are unchecked. Measured with Dy alone, in other stacks: about −0.25 V from a 1 nm cap, of which an unknown share reached the interface (Van Elshocht et al., Journal of Vacuum Science and Technology B 27, 209, 2009). No measured shift was compared for Sm.", "limits": "There is no silicon channel, gate metal or fixed charge, and the layer was put at the interface by hand. The potentials have no explicit long-range electrostatics. PET-MAD's energies favour large dipoles more than r²SCAN's do, so it probably exaggerates differences between layers. The slab's free faces can set its gap. The melt's height is fixed by an assumed volume for each oxide, which the added thickness mostly repeats.", "note": "This is one small glass. Its step scatters from glass to glass by 0.6 to 1.2 V, depending on the layer, so only the mean of many is a prediction. A state's shares are as our DFT code divides it among the atoms, and another division would give other shares.", "caution": "Some of these results are doubtful; see the notes after them.", "zero_of_the_shifts": "The blank only adds HfO₂ to HfO₂, which should shift nothing, yet its vacuum step lies 0.26 ± 0.05 V from that of the stack with no layer, for an unknown cause. So the zero of these shifts is unsure by about that much, and those from the blank were mostly more negative than the measured ones.", "threshold_shift_of_all_cells_V": {"mean": -0.524, "standard_error": 0.077, "cells": 128, "mean_from_the_stack_with_no_layer": -0.259}, "r2SCAN": {"vacuum_step_hafnia_less_silica_eV": 0.257, "slab_gap_eV": 2.421, "highest_filled_state_shares": {"Si": 0.0, "O": 0.95, "Hf": 0.05, "Sm": 0.0, "Dy": 0.0}, "lowest_empty_state_shares": {"Si": 0.46, "O": 0.53, "Hf": 0.0, "Sm": 0.0, "Dy": 0.01}, "threshold_shift_V": -1.417, "largest_force_left_eV_per_angstrom": 0.108, "dopants": {"Dy": {"effective_coordination_number": 4.78, "oxygen_bond_angstrom": 2.191, "share_of_its_oxygens_on_Si": 0.53, "share_of_its_oxygens_on_Hf": 0.47}, "Sm": {"effective_coordination_number": 5.58, "oxygen_bond_angstrom": 2.346, "share_of_its_oxygens_on_Si": 0.25, "share_of_its_oxygens_on_Hf": 0.69}}, "Si_O_Si_bridges": 39, "oxygens_on_one_Si": 17, "O_O_bonds": 0}, "structure_from_the_learned_potentials": {"cell_angstrom": [10.5, 10.5, 30.0], "elements": "Si Si O O Si O Si O Si Si O O O O O O Si O O Si O O Si O O O O O Si O O O O Si O O Si Si O O Si O Si Si O O Si Si O O O O O O Si O O O O O O O Si O O Si O Si Si O O Si O O O O O O Hf O Hf O O O Hf O O O O O O O Hf O O Hf O O O Hf O Hf Hf Hf Hf O Hf O Hf Hf O Hf O O O O O Hf O O Hf Hf O O Hf Hf O O O O O O O O O Hf Hf O O O Hf O Hf Hf Sm O Sm Sm O O O Dy Dy O Sm O O O O Dy Dy O O O", "tags": "01010000111000011101111001001111111001100001110001010110001110011110111022211112211121111122122211112122122121122121211221212111121112221121111211111111111111111111", "positions_angstrom": [[4.026, 0.804, 6.327], [7.686, 3.468, 12.361], [7.85, 9.579, 5.481], [7.85, 7.042, 9.607], [6.425, 9.243, 6.238], [7.815, 1.216, 8.694], [9.622, 6.257, 6.156], [5.628, 2.714, 8.974], [4.471, 7.915, 11.229], [3.499, 3.394, 11.945], [2.806, 7.665, 11.111], [0.784, 2.546, 5.636], [5.471, 4.987, 5.687], [0.204, 5.222, 5.456], [9.85, 6.064, 7.775], [5.243, 7.648, 9.783], [6.785, 1.881, 9.771], [1.93, 0.581, 10.14], [6.724, 6.075, 7.748], [6.362, 6.548, 9.263], [3.582, 3.788, 10.348], [4.051, 4.62, 12.85], [10.378, 1.724, 16.411], [9.876, 7.841, 5.809], [8.093, 5.905, 5.646], [4.586, 9.356, 11.876], [2.8, 4.302, 5.575], [1.184, 4.244, 7.648], [9.845, 5.398, 11.513], [6.17, 0.593, 10.437], [1.686, 6.156, 9.275], [4.166, 1.942, 12.153], [5.61, 5.807, 14.679], [4.769, 4.045, 9.265], [5.746, 5.174, 9.88], [3.598, 0.368, 7.86], [8.024, 10.09, 8.604], [1.423, 6.986, 10.65], [7.533, 2.856, 10.847], [4.524, 2.376, 6.171], [1.084, 0.961, 5.939], [5.212, 10.276, 5.854], [9.383, 9.387, 6.05], [8.983, 7.868, 10.415], [0.885, 5.967, 11.859], [1.968, 3.181, 12.481], [1.238, 4.073, 6.037], [2.177, 0.593, 8.649], [4.113, 4.438, 7.828], [3.434, 3.865, 15.482], [6.049, 7.687, 5.84], [8.185, 10.406, 14.091], [2.629, 0.649, 5.458], [8.463, 9.395, 10.064], [5.408, 5.508, 13.114], [6.734, 9.429, 7.841], [9.28, 9.691, 7.656], [1.032, 0.646, 7.527], [10.071, 4.819, 9.972], [10.496, 0.425, 12.846], [10.374, 0.345, 15.554], [10.432, 10.447, 5.358], [4.257, 4.004, 6.27], [8.981, 6.797, 11.694], [6.668, 4.716, 12.503], [9.81, 10.223, 14.107], [0.71, 1.355, 17.884], [0.467, 5.274, 8.668], [3.924, 10.463, 15.142], [0.616, 2.914, 15.681], [4.374, 6.46, 16.901], [6.55, 6.152, 6.154], [5.409, 9.794, 23.831], [7.875, 8.375, 22.488], [2.859, 9.918, 23.944], [5.29, 0.717, 14.679], [7.912, 6.878, 16.358], [0.104, 1.103, 21.918], [2.318, 10.1, 18.002], [10.382, 9.945, 23.987], [9.711, 1.371, 23.634], [8.766, 2.046, 16.575], [0.15, 8.332, 21.964], [6.442, 8.235, 18.359], [9.478, 4.708, 23.501], [6.367, 4.832, 18.104], [7.329, 2.309, 13.424], [9.073, 6.64, 20.432], [6.377, 3.053, 19.99], [1.253, 6.745, 20.206], [2.97, 6.575, 23.872], [7.899, 4.523, 22.317], [5.098, 1.486, 19.933], [0.474, 3.034, 23.78], [8.344, 6.4, 23.962], [6.63, 9.979, 22.261], [8.552, 1.456, 19.039], [7.106, 10.056, 16.521], [5.328, 4.881, 21.912], [7.181, 1.232, 15.383], [5.438, 1.319, 22.025], [5.056, 7.966, 19.785], [4.114, 8.257, 23.382], [1.804, 3.03, 22.255], [7.516, 10.098, 18.542], [2.627, 8.284, 21.968], [1.515, 9.981, 22.338], [0.907, 2.825, 20.225], [4.166, 1.071, 23.635], [10.24, 0.981, 19.862], [10.28, 6.644, 18.211], [9.536, 8.05, 23.539], [0.284, 6.46, 23.843], [6.428, 6.412, 20.319], [2.704, 4.822, 22.027], [8.908, 4.264, 18.781], [5.691, 1.761, 24.642], [5.104, 4.701, 19.842], [9.221, 8.963, 18.065], [8.561, 2.98, 24.343], [6.84, 6.349, 22.444], [10.498, 5.062, 19.708], [7.95, 0.89, 22.913], [0.171, 4.786, 21.836], [4.233, 4.958, 23.536], [4.995, 4.557, 16.338], [8.955, 9.868, 20.345], [6.092, 10.095, 20.225], [3.907, 6.325, 19.677], [3.39, 3.035, 23.705], [3.522, 8.732, 18.727], [6.44, 3.014, 16.227], [3.297, 1.032, 19.098], [5.462, 6.787, 23.818], [2.644, 1.166, 22.113], [1.597, 6.485, 22.273], [7.414, 2.983, 18.12], [1.096, 9.906, 19.876], [5.922, 4.314, 24.322], [6.171, 1.236, 18.248], [2.467, 2.92, 18.777], [5.309, 8.29, 21.766], [10.15, 8.193, 19.799], [6.751, 2.828, 23.403], [5.969, 7.825, 16.119], [0.143, 7.959, 10.226], [2.078, 8.224, 14.713], [9.873, 7.691, 16.298], [2.718, 10.445, 14.037], [1.499, 4.64, 18.403], [10.387, 8.691, 14.294], [7.872, 6.345, 18.525], [1.944, 0.964, 12.339], [3.297, 0.486, 16.521], [2.445, 6.646, 17.993], [4.217, 8.853, 15.229], [9.202, 4.208, 12.411], [3.695, 3.129, 20.42], [4.093, 3.85, 18.108], [5.808, 0.51, 12.453], [1.675, 4.319, 14.526], [5.117, 6.875, 12.3], [1.56, 8.576, 16.866], [1.286, 6.339, 15.316]]}, "structure_after_r2SCAN": {"cell_angstrom": [10.5, 10.5, 30.0], "elements": "Si Si O O Si O Si O Si Si O O O O O O Si O O Si O O Si O O O O O Si O O O O Si O O Si Si O O Si O Si Si O O Si Si O O O O O O Si O O O O O O O Si O O Si O Si Si O O Si O O O O O O Hf O Hf O O O Hf O O O O O O O Hf O O Hf O O O Hf O Hf Hf Hf Hf O Hf O Hf Hf O Hf O O O O O Hf O O Hf Hf O O Hf Hf O O O O O O O O O Hf Hf O O O Hf O Hf Hf Sm O Sm Sm O O O Dy Dy O Sm O O O O Dy Dy O O O", "tags": "01010000111000011101111001001111111001100001110001010110001110011110111022211112211121111122122211112122122121122121211221212111121112221121111211111111111111111111", "positions_angstrom": [[4.026, 0.804, 6.327], [7.666, 3.464, 12.347], [7.85, 9.579, 5.481], [7.796, 7.026, 9.64], [6.425, 9.243, 6.238], [7.815, 1.216, 8.694], [9.622, 6.257, 6.156], [5.628, 2.714, 8.974], [4.455, 7.896, 11.216], [3.403, 3.375, 11.878], [2.787, 7.605, 11.163], [0.784, 2.546, 5.636], [5.471, 4.987, 5.687], [0.204, 5.222, 5.456], [9.85, 6.064, 7.775], [5.18, 7.621, 9.745], [6.795, 1.892, 9.775], [1.907, 0.5, 10.134], [6.724, 6.075, 7.748], [6.32, 6.525, 9.264], [3.49, 3.705, 10.259], [4.058, 4.628, 12.633], [10.053, 1.549, 16.343], [9.876, 7.841, 5.809], [8.093, 5.905, 5.646], [4.539, 9.35, 11.804], [2.8, 4.302, 5.575], [1.184, 4.244, 7.648], [9.825, 5.373, 11.512], [6.189, 0.613, 10.451], [1.682, 6.16, 9.272], [4.022, 1.915, 12.12], [5.459, 5.667, 14.613], [4.731, 4.015, 9.265], [5.69, 5.159, 9.881], [3.598, 0.368, 7.86], [8.024, 10.09, 8.604], [1.406, 6.963, 10.66], [7.559, 2.897, 10.809], [4.524, 2.376, 6.171], [1.084, 0.961, 5.939], [5.212, 10.276, 5.854], [9.383, 9.387, 6.05], [8.959, 7.842, 10.419], [0.857, 5.96, 11.872], [1.851, 3.239, 12.386], [1.238, 4.073, 6.037], [2.177, 0.593, 8.649], [4.113, 4.438, 7.828], [3.169, 3.78, 15.216], [6.049, 7.687, 5.84], [7.835, 10.324, 13.862], [2.629, 0.649, 5.458], [8.463, 9.368, 10.046], [5.386, 5.472, 13.028], [6.734, 9.429, 7.841], [9.28, 9.691, 7.656], [1.032, 0.646, 7.527], [10.081, 4.806, 9.972], [10.199, 0.555, 12.76], [9.935, 0.19, 15.445], [10.432, 10.447, 5.358], [4.257, 4.004, 6.27], [8.962, 6.764, 11.691], [6.718, 4.769, 12.458], [9.481, 10.197, 13.906], [0.36, 1.145, 17.784], [0.467, 5.274, 8.668], [3.613, 10.41, 15.046], [0.355, 2.704, 15.617], [4.073, 6.303, 16.731], [6.55, 6.152, 6.154], [4.968, 9.591, 23.753], [7.433, 8.172, 22.41], [2.418, 9.715, 23.866], [5.026, 0.638, 14.658], [7.613, 6.701, 16.284], [-0.34, 0.917, 21.835], [1.984, 9.929, 17.899], [9.941, 9.742, 23.909], [9.269, 1.168, 23.556], [8.47, 1.957, 16.533], [-0.283, 8.121, 21.889], [6.132, 8.087, 18.284], [9.036, 4.505, 23.423], [5.994, 4.663, 18.018], [7.223, 2.33, 13.393], [8.698, 6.458, 20.322], [5.995, 2.877, 19.899], [0.866, 6.534, 20.132], [2.529, 6.372, 23.794], [7.457, 4.32, 22.239], [4.737, 1.295, 19.841], [0.033, 2.831, 23.702], [7.902, 6.198, 23.884], [6.189, 9.776, 22.183], [8.203, 1.31, 18.985], [6.948, 9.92, 16.427], [4.888, 4.705, 21.82], [6.934, 1.114, 15.351], [4.997, 1.116, 21.947], [4.698, 7.784, 19.68], [3.672, 8.054, 23.304], [1.362, 2.827, 22.177], [7.199, 9.94, 18.516], [2.185, 8.081, 21.89], [1.074, 9.778, 22.26], [0.547, 2.612, 20.137], [3.724, 0.868, 23.557], [9.888, 0.788, 19.777], [9.937, 6.543, 18.106], [9.094, 7.847, 23.461], [-0.158, 6.258, 23.765], [6.045, 6.232, 20.229], [2.263, 4.619, 21.949], [8.534, 4.121, 18.686], [5.25, 1.558, 24.565], [4.713, 4.537, 19.74], [8.956, 8.914, 18.006], [8.12, 2.778, 24.265], [6.398, 6.146, 22.366], [10.12, 4.881, 19.631], [7.508, 0.688, 22.835], [-0.267, 4.572, 21.75], [3.792, 4.755, 23.458], [4.687, 4.408, 16.21], [8.566, 9.684, 20.269], [5.716, 9.914, 20.147], [3.544, 6.155, 19.532], [2.948, 2.832, 23.627], [3.195, 8.572, 18.595], [6.123, 2.849, 16.17], [2.95, 0.863, 19.0], [5.021, 6.584, 23.74], [2.202, 0.963, 22.035], [1.156, 6.282, 22.196], [7.063, 2.83, 18.071], [0.745, 9.712, 19.805], [5.48, 4.111, 24.244], [5.831, 1.037, 18.159], [2.113, 2.747, 18.677], [4.847, 8.111, 21.67], [9.8, 8.006, 19.726], [6.31, 2.625, 23.325], [5.669, 7.728, 15.99], [0.122, 7.93, 10.237], [1.795, 8.058, 14.424], [9.514, 7.734, 16.152], [2.448, 10.457, 13.904], [1.061, 4.414, 18.298], [10.09, 8.669, 13.98], [7.523, 6.167, 18.421], [1.685, 1.036, 12.277], [2.974, 0.383, 16.439], [2.045, 6.443, 17.778], [3.879, 8.796, 15.058], [9.216, 4.175, 12.423], [3.337, 2.972, 20.282], [3.671, 3.745, 17.936], [5.694, 0.509, 12.452], [1.307, 4.182, 14.47], [5.17, 6.902, 12.287], [1.279, 8.504, 16.639], [0.984, 6.184, 15.271]]}, "notes_on_the_results": {"known_limit": "Where our DFT code holds a lanthanide's 4f shell in the core, it uses pslibrary's PAW files with an added f projector. That projector was set by agreement with VASP, so a repeat in VASP isn't wholly independent. "}, "run_times": ["melt and quench of 2 cells with the learned potential PET-MAD, 64 runs (164 atoms): 3,714 to 6,602 s each on 4 vCPUs (AMD EPYC).", "r²SCAN relaxation in our DFT code, 128 runs (164 atoms): 125 to 1,239 s each on 16 vCPUs (AMD EPYC, Intel Xeon).", "HSE06 single point in our DFT code, 4 runs (164 atoms): 522 to 854 s each on 16 vCPUs (AMD EPYC, Intel Xeon)."]}